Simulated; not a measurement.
{"formula": "MnFe3", "space_group": "P6_3/mmc", "property": "plasma frequency and Fermi velocity", "method": {"name": "r²SCAN", "program": "The DFT code and BoltzTraP2 26.3.1", "known_error": "In our tests on 28 metals, its plasma frequencies missed the measured ones by 13% in the median and were mostly too high, most of all in the magnets Fe and FeSn, at 1.7 and 2.6 times the measured."}, "notes": ["BoltzTraP2 interpolated the bands from 444 irreducible k-points. The sums over the Fermi surface are at 300 K, without spin–orbit coupling. The plasma frequency is Drude's, unscreened. All electrons are taken to have one mean free path λ, which isn't calculated. Correlations that make electrons heavier are left out.", "These are the figures of the magnetic order that is given, and can change much with that order.", "The remaining notes are on the crystal's structure and ground state.", "r²SCAN puts the magnetic metals Cr, Fe and Co too low in energy beside many of their compounds, so one that has been made can seem unstable, most of all where that element is among its competing phases.", "r²SCAN can give a metal moments that are too large, or that the real one lacks, and can choose the wrong order."], "caution": "The crystal's structure or ground state is in some doubt; see the notes after the results.", "structure": {"cell": {"a": 5.168, "c": 4.175}, "sites": [["Mn", "2c", "1/3", "2/3", 0.25], ["Fe", "6h", 0.8414, 0.6828, 0.25]], "relaxed_in": "r²SCAN", "starting_structure": "a calculated one from the Open Quantum Materials Database"}, "values": {"plasma_frequency_eV": 3.03, "rms_fermi_velocity_1e5_m_per_s": 2.29, "resistivity_times_mean_free_path_1e-16_ohm_m2": 15.2, "lowest_plasma_frequency_eV": 2.82, "highest_plasma_frequency_eV": 3.42, "resistivity_times_mean_free_path_along_best_axis_1e-16_ohm_m2": 11.6, "resistivity_times_mean_free_path_along_worst_axis_1e-16_ohm_m2": 18.0, "spin_polarisation_of_current_percent": 2}, "ground_state": {"method": "r²SCAN", "program": "dft", "energy_above_hull_meV_per_atom": 164, "magnetic_order": "ferrimagnetic"}, "notes_on_the_results": {"notes": ["The plasma frequency is 2.82 eV in the ab plane and 3.42 along c, with a root mean square of 3.03.", "The resistivity times λ is 18.0 × 10⁻¹⁶ Ω m² in the ab plane and 11.6 along c, with a harmonic mean of 15.2.", "The mean plasma frequency is 2.17 eV for the majority spin and 2.12 eV for the minority spin, which add in squares. In these sums the two spins have 0.16 and 0.65 states per eV and atom, with root-mean-square velocities of 3.66 and 1.79 × 10⁵ m/s. With one relaxation time, the current's spin polarisation is 2%, in favour of the majority spin.", "The remaining notes are on the crystal's structure and ground state.", "Another structure of this formula, one from the Materials Project in space group P4/mmm, lies 85 meV per atom below the crystal."]}, "run_times": {"this_property": ["r²SCAN single point with band energies, 5 runs (8 atoms, 1,200 k-points, spin-polarised): from 12 s (bands at 72 k-points) to 23 s (bands at 189 k-points) on 16 vCPUs (AMD EPYC), summing to 92 s.", "BoltzTraP2, band interpolation and Boltzmann transport, 3 runs (8 atoms, 12 bands): from 5 s (72 irreducible k-points) to 6 s (444 irreducible k-points) on 4 vCPUs (AMD EPYC), summing to 16 s.", "Together these used 26 vCPU-minutes."]}}